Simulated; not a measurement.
{"formula": "Li3N", "space_group": "P6/mmm", "property": "dielectric response", "method": {"name": "r²SCAN perturbation theory, at 0 K", "program": "dft", "known_error": "In our tests against measurements, in r²SCAN, electronic permittivities of main-group and closed-shell compounds were typically 4% too high (65 crystals), and static ones under 20 were 4% off (85, mostly measured at room temperature)."}, "notes": ["In our tests on crystals that have gaps under 1.5 eV and no Pb or Bi, the electronic permittivity was up to 40% off.", "The indices and the reflectance, at normal incidence, hold well below the gap and above the vibrations, and the polarisability is by Clausius and Mossotti's relation. A single permittivity is a mean over directions, and the single index and the reflectance follow from the mean electronic permittivity. The principal indices are listed lowest first, and the birefringence is their spread.", "Tensors have x along a and y in the plane of a and b, and a Born tensor is that of the atom at its site's listed position, with a row for each direction of the field. An element's sites are numbered in the structure's order.", "The listed frequencies are harmonic, at Γ and transverse, with each degenerate set given once, and a negative one is imaginary. Stability away from Γ wasn't calculated.", "The remaining notes are on the crystal's structure and ground state.", "The gap in r²SCAN is typically 20 to 30% too narrow, by our tests."], "caution": "Some of these results are doubtful; see the notes after them.", "values": {"static_permittivity": 9.85, "electronic_permittivity": 5.12, "ionic_permittivity": 4.73, "refractive_index": 2.26, "principal_refractive_indices": [2.226, 2.281, 2.281], "birefringence": 0.055, "reflectance_below_the_gap": 0.15, "electronic_polarisability_Å3_per_formula_unit": 6.01, "static_permittivity_tensor": [[11.6, 0, 0], [0, 11.6, 0], [0, 0, 6.27]], "electronic_permittivity_tensor": [[5.2, 0, 0], [0, 5.2, 0], [0, 0, 4.95]], "born_charges_e": [{"site": "Li1", "mean": 0.95, "tensor": [[0.89, 0, 0], [0, 0.89, 0], [0, 0, 1.07]]}, {"site": "Li2", "mean": 0.74, "tensor": [[0.91, 0, 0], [0, 0.91, 0], [0, 0, 0.41]]}, {"site": "N", "mean": -2.43, "tensor": [[-2.71, 0, 0], [0, -2.71, 0], [0, 0, -1.88]]}], "infrared_active_frequencies_cm-1": [326, 432, 505, 681], "permittivity_that_each_adds": [1.73, 2.55, 0.14, 0.3], "other_optical_frequencies_cm-1": [-31, 630], "highest_polar_longitudinal_frequency_cm-1": 745}, "measured": ["Measured: refractive index 2.12 (at 589 nm, only one index listed).", "Measured: refractive index 2.12 (at 589 nm).", "Measured: static permittivity 6 (along c, infrared reflectivity).", "Measured: static permittivity 10.5 (in the basal plane, infrared reflectivity)."], "structure": {"cell": {"a": 3.61, "c": 3.856}, "sites": [["Li", "1a", 0, 0, 0], ["Li", "2d", "1/3", "2/3", 0.5], ["N", "1b", 0, 0, 0.5]], "relaxed_in": "r²SCAN", "starting_structure": "a measured one from the Crystallography Open Database"}, "ground_state": {"method": "r²SCAN", "program": "dft", "energy_above_hull_meV_per_atom": 0, "magnetic_order": "none"}, "notes_on_the_results": {"notes": ["The k-mesh may be coarse for the vibrations. It wasn't refined further, since a small error in their forces would change the static permittivity by under 4%.", "Of the 4.73 that the ions add to the mean permittivity, 2.55 comes from the vibration at 432 cm⁻¹ (kinetic energy 57% Li and 43% N) and 1.73 from that at 326 cm⁻¹ (83% Li and 17% N).", "The lowest optical vibration's kinetic energy is 100% Li, and the highest one's 69% Li and 31% N.", "The lowest frequency is too near zero to tell whether the crystal would distort, since for such a vibration a real one under 48 cm⁻¹ can't be told from an imaginary one.", "By site, the lowest vibration's kinetic energy is 100% Li2.", "The structure's symmetry forbids piezoelectricity."]}, "run_times": {"this_property": ["r²SCAN DFPT Γ-point phonons, permittivity and Born charges with their ground state (4 atoms, 448 k-points, further k-points of its own for the field's response): 12 s on 4 vCPUs (AMD EPYC)."]}}